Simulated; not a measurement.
{"title": "Electromigration: the electrons' wind on dissolved Fe as it jumps into a vacancy of Ir", "method": "Plane-wave PAW DFT, at 570 eV with a Fermi–Dirac smearing of 0.1 eV and no spin–orbit coupling, in a cell of 64 sites at the cold lattice. r²SCAN relaxed this named jump's ends, from shaken starts, and its path, by a nudged elastic band of five images, and searched its start and top for lower electronic states. Other routes through the crystal weren't searched here. On a spline through that band, and with no further relaxation, 17 images (half of them by symmetry) gave self-consistent Hamiltonians on 5×5×5 k-points, which the program projected on s, p and d orbitals on 2×2×2. The highest energy is that of a parabola through the top three. The wind is from our own script, and not from that program. It sets each Hamiltonian into the infinite crystal, solves for the scattered waves at the Fermi level (broadened by 0.06 eV) to all orders, fills them as a current would with one relaxation time for all, in both spins, and sums their work on the atom and its yielding neighbours. Between images it interpolates the Hamiltonians by a cubic, and takes more points of that wherever the force peaks. PBEsol and RPBE take the same path, scaled to each one's own volume of the crystal, and start from the same spin state. This is a jump in the bulk, whereas atoms in a thin line mostly move along its boundaries and faces.", "our tests": "From cells of 64 sites to ones of 108 or 125, r²SCAN's K changed by 1 to 11% for the own atoms of Al, Cu and Mo, by 9 µΩ·cm (over half of a value near zero) for Rh's, and by 40% for Ni in NiAl. From about 100 sites to twice as many, it changed by 7% for that jump and by 4% for one of Al in CuAl2. Twice as many images changed it by 2% or less for Mn in Cu and Nb in Al3Nb, by 3 and 12 µΩ·cm (17% and nearly all, of values near zero) for Ir in IrAl and Rh in RhSi, and by 6 to 48% for Co in Cu, Rh, Ir, W and Co2Si, whose electronic state seems to switch on the way. A band of 11 images changed it by at most 5% in five crooked jumps, and twice the broadening raised Mo's by 11%. On unrelaxed jumps in PBEsol, a rough second route through the program's own linear response gave the force at the top within about 15% in Cu and Al and 35% in Mo. The single relaxation time is untested, and matters most where electrons and holes nearly cancel.", "lab check": "This method missed its lab check. Against 14 firmly measured effective charges times resistivities, nearly all in noble or simple metals, the main method had the wrong sign in 1 (sodium, whose cold cell distorted), and erred by a factor of 1.7 on average, with a wrong sign counted as tenfold. Against 14 less certain ones it had the wrong sign in 4, and the factor was 3.3. In transition metals its sign was wrong in 3 of 4. Most measurements include the direct force, and laboratories differ severalfold. We found none for Ru, Mo, Rh, Ir, W or a compound.", "host": {"formula": "Ir", "structure": "fcc", "space group": "Fm-3m (225)", "a, b and c in r²SCAN, Å": [3.846, 3.846, 3.846]}, "jump": {"sites": "from the Ir site to another", "length, Å": 2.72, "in units of a, b and c": [0.0, 0.5, 0.5]}, "result": {"about": "K is the current's work over the whole jump, divided by the jump's length, the charge e and the current density. It's negative where the atom is pushed along the electrons' flow, towards the anode, and K over the metal's resistivity is the wind's part of this jump's effective charge Z*. The field's direct force isn't in it. An element's measured Z* combines all the jumps that carry it through the crystal, and a solute's also has the flow of vacancies around it.", "the wind's coefficient K, in µΩ·cm, for a current along the jump": {"r²SCAN": 67, "PBEsol": 73, "RPBE": 72}, "K with the Fermi level 0.05 eV lower and higher, in r²SCAN": [65, 69], "direction": "As calculated, with the current along the jump, the wind pushes it against the electrons' flow in each method, and their range is 8% of their mean. K's real sign may be the opposite, since this method often had the wrong sign against the few, uncertain measurements in transition metals.", "the size of its mean force at 10 MA/cm², in r²SCAN, eV/µm": 0.067, "the highest energy over the start, with no current, eV": {"r²SCAN": 1.21, "PBEsol": 1.5, "RPBE": 1.25}, "rates": {"about": "The common logarithm of (kT/h) exp(−E/kT), per second, for this jump once the vacancy is there, with the highest energy as E. The prefactor is assumed, so it may be a power of ten or two off. In our tests, larger cells changed such barriers by up to 7%, or by up to about 2.5 powers of ten at 105 °C.", "105 °C": {"r²SCAN": -3.2, "PBEsol": -7.1, "RPBE": -3.8}, "400 °C": {"r²SCAN": 4.1, "PBEsol": 1.9, "RPBE": 3.8}}}, "along the path, in r²SCAN": {"the atom's progress along the jump at each image, Å": [0.06, 0.21, 0.37, 0.53, 0.7, 0.86, 1.03, 1.19, 1.36, 1.53, 1.69, 1.86, 2.02, 2.19, 2.35, 2.51, 2.66], "energy at each image, eV": [0.0, 0.06, 0.21, 0.42, 0.65, 0.87, 1.05, 1.17, 1.21, 1.17, 1.05, 0.87, 0.65, 0.42, 0.21, 0.06, 0.0], "K in each stretch between images, µΩ·cm": [112, 97, 81, 61, 44, 41, 55, 71, 71, 55, 41, 44, 61, 81, 97, 112], "its nearest atoms in r²SCAN, Å": {"at the start": ["6 Ir at 2.69", "4 Ir at 2.73", "1 Ir at 2.76"], "at the top": ["4 Ir at 2.45"]}, "its moment at each image, μB": [3.2, 3.2, 3.2, 3.3, 3.3, 3.3, 3.3, 3.4, 3.4, 3.4, 3.3, 3.3, 3.3, 3.3, 3.2, 3.2, 3.2], "the whole defect's resistivity, µΩ·cm per at.%": {"by our script, with Ziman's formula, along the jump": {"at the start": 5.69, "at the middle image": 6.16}}}, "series": ["The electrons' wind on dissolved Fe in conductors for wiring", "The electrons' wind on atoms that jump 2.72 Å into a vacancy of Ir"], "structures, in r²SCAN": {"crystal": {"primitive vectors, Å": [[0.0, 1.9228, 1.9228], [1.9228, 0.0, 1.9228], [1.9228, 1.9228, 0.0]], "atoms, Å": ["Ir 0 0 0"], "supercell, in primitive vectors": [[4, 0, 0], [0, 4, 0], [0, 0, 4]]}, "the jump's two sites, Å": [[0.0, 0.0, 0.0], [0.0, 1.9228, 1.9228]], "the atom and its nearest at the start, from its first site": ["Fe 0 0.039 0.04", "Ir 1.924 1.92 0.012", "Ir 1.924 0.011 1.92", "Ir -1.924 0.011 1.92", "Ir -1.924 1.92 0.012", "Ir -0.001 -1.889 1.919", "Ir 0 1.919 -1.889", "Ir -1.91 -0.001 -1.91", "Ir 1.91 -1.91 0", "Ir -1.91 -1.91 -0.001", "Ir 1.91 -0.001 -1.91", "Ir 0 -1.913 -1.913", "Ir 0 0.013 3.821", "Ir 0.001 3.822 0.013", "Ir 3.833 0 0", "Ir -3.833 0 0", "Ir 0 -3.832 -0.001", "Ir 0 -0.002 -3.832"], "the atom and its nearest at the top, from its first site": ["Fe 0 0.961 0.961", "Ir 2.019 1.946 -0.023", "Ir -2.019 -0.024 1.946", "Ir 2.019 -0.024 1.946", "Ir -2.019 1.946 -0.024", "Ir 0 -1.875 1.905", "Ir 0 1.904 -1.875", "Ir 0 0.018 3.798", "Ir 0 3.798 0.018", "Ir -1.908 -1.898 -0.003", "Ir -1.908 -0.003 -1.898", "Ir 1.908 3.82 1.926", "Ir 1.908 1.926 3.82", "Ir -1.908 1.926 3.82", "Ir -1.907 3.82 1.925", "Ir 1.908 -0.003 -1.897", "Ir 1.907 -1.898 -0.003", "Ir 0 3.821 3.821", "Ir 0 -1.898 -1.898"]}, "run_times": ["r²SCAN relaxation of the perfect crystal (1 atoms): 4 s on 8 vCPUs (AMD EPYC).", "r²SCAN relaxations and nudged elastic band in the DFT code (63 atoms): 4,911 s on 16 vCPUs (AMD EPYC).", "r²SCAN single points along a jump, with their models in local orbitals, in the DFT code (63 atoms): 3,196 s on 16 vCPUs (AMD EPYC).", "PBEsol stresses of the perfect crystal, for its volume, in the DFT code (1 atoms): 7 s on 8 vCPUs (AMD EPYC).", "PBEsol single points along a jump, with their models in local orbitals, in the DFT code (63 atoms): 3,035 s on 16 vCPUs (Intel Xeon).", "RPBE stresses of the perfect crystal, for its volume, in the DFT code (1 atoms): 7 s on 8 vCPUs (AMD EPYC).", "RPBE single points along a jump, with their models in local orbitals, in the DFT code (63 atoms): 2,870 s on 16 vCPUs (Intel Xeon 6975P-C).", "r²SCAN residual resistivity in the DFT code (63 atoms): 567 s on 16 vCPUs (Intel Xeon 6975P-C)."]}